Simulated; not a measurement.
{"formula": "COS", "space_group": "R3m", "property": "piezoelectric response", "method": {"name": "r²SCAN+rVV10, from the Berry phases and stresses of strained cells, the Born charges and the vibrations at Γ, at 0 K, with the response to a field in r²SCAN", "program": "dft", "known_error": "In our tests of r²SCAN on three crystals like wurtzite, d₃₃ was 2 to 20% from the measured one, and a soft crystal's coefficients, or those whose electrons' and atoms' parts largely cancel, can be much further off."}, "notes": ["The coefficients are the independent ones of one domain, in Voigt's notation, with x along a and y in the plane of a and b. e is for a held strain, and d for a free crystal.", "The remaining notes are on the crystal's structure and ground state.", "In a crystal of molecules, the gap in r²SCAN+rVV10 was typically 35 to 45% narrower than by G₀W₀ in our tests."], "values": {"largest_longitudinal_e_C_per_m2": 0.27, "largest_longitudinal_d_pC_per_N": 8.0, "largest_shear_d_pC_per_N": 7.7, "size_of_hydrostatic_d_pC_per_N": 9.9, "largest_longitudinal_g_mV_m_per_N": 232, "largest_thickness_coupling_k2_percent": 6.2, "largest_shear_thickness_coupling_k2_percent": 1.8, "largest_clamped_film_e31f_C_per_m2": 0.04, "largest_harvesting_figure_GPa": 0.1, "e_C_per_m2": {"e15": 0.01, "e22": 0.03, "e31": 0.03, "e33": 0.27}, "d_pC_per_N": {"d15": 2.5, "d22": 3.7, "d31": 1.0, "d33": 8.0}, "elastic_constants_GPa": {"C11": 12.8, "C12": 5.5, "C13": 1.0, "C33": 33.2, "C44": 2.5, "C14": -0.5}}, "structure": {"cell": {"a": 6.016, "c": 5.821}, "sites": [["C", "3a", 0, 0, 0], ["O", "3a", 0, 0, 0.1992], ["S", "3a", 0, 0, 0.7324]], "relaxed_in": "r²SCAN+rVV10", "starting_structure": "a calculated one from the Materials Project"}, "ground_state": {"method": "r²SCAN+rVV10", "program": "dft", "energy_above_hull_meV_per_atom": 162, "magnetic_order": "none"}, "notes_on_the_results": {"notes": ["The longitudinal e is largest in size along c, at +0.27 C/m². Of that, −0.08 comes from the electrons with the atoms held, and +0.35 from the atoms' shifts, to which the vibration at 2046 cm⁻¹ (68% C and 31% O, by kinetic energy) gives +0.54.", "A plate's most nearly longitudinal thickness vibration has a coupling k² of up to 6.2%, with the plate's normal along c. Along it, the static permittivity with the cell held is 3.6, and the stiffness against stretching is 33 GPa. A shear thickness vibration's k² is up to 1.8%, with the normal along (x, y, z) = (0.00, −0.90, 0.44).", "In a film that its substrate holds in the plane, the transverse coefficient e₃₁,f, which is the charge on its faces for a stretch in the plane, is up to 0.04 C/m² in size, with the film's normal along (x, y, z) = (0.00, −0.97, 0.22). The harvesting figure e₃₁,f²/ε is up to 0.1 GPa, with the normal along (x, y, z) = (0.00, −0.99, 0.11), where the film's relative permittivity is 2.3.", "In size, the largest longitudinal d is 8.0 pC/N, along c. The largest voltage coefficient g of a plate with electrodes on its faces, which is d over the free crystal's permittivity, both along its normal, is 232 mV m/N, along c. The largest shear coefficient of any cut is 7.7 pC/N in size, with the field along a, and the shear in a plane that contains the field. The hydrostatic coefficient, which is the polarisation that an equal pressure on all sides gives, is 9.9 pC/N in size. For a field along the polar axis, in whichever sense gives the larger result, the least of the three principal strain coefficients is 1.0 pC/N, so the crystal swells in every direction."]}, "run_times": {"this_property": ["r²SCAN+rVV10 finite-difference Γ-point phonons with their ground state (3 atoms, 160 k-points): 89 s on 4 vCPUs (AMD EPYC).", "r²SCAN DFPT permittivity and Born charges with their ground state (3 atoms, 160 k-points, 160-point k-mesh for the field's response in a reduced basis): 39 s on 4 vCPUs (AMD EPYC).", "r²SCAN+rVV10 single point with Berry-phase polarisation, 5 runs (3 atoms, 7×7×7 k-mesh): 8 to 20 s each on 4 vCPUs (AMD EPYC), summing to 80 s.", "Together these used 14 vCPU-minutes."]}}